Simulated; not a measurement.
{"formula": "Ti4AlBi2", "space_group": "I4/mcm", "property": "surface energy and work function", "of": {"face": "(1 1 0)", "termination": "half a plane of Bi, with 2 Ti at 1.55 Å beneath it as cut"}, "method": {"name": "r²SCAN on a slab", "program": "dft", "known_error": "In our r²SCAN tests on four faces of Fe and Ni, work functions were 0.25 to 1.0 eV too low, and Fe's mean surface energy matched measurement; other magnets' are untested."}, "notes": ["The slab was started in the crystal's magnetic order, and no other was tried at the face.", "The surface stress is rough: in our test on one face of a metal, it went from 0.8 to 1.9 N/m with the mesh and the thickness.", "The moments are sizes, for each element's outermost atoms, however deep those lie. Each is within a sphere whose radius is about 0.4 of its atom's shortest bond, so a change in that bond at the face changes the value by that alone.", "The cut leaves half of one plane on each side, and a face that ends in a whole plane can have very different values.", "The cut breaks 21.1 Ti–Bi (2.91 to 3.05 Å) and 5.3 Ti–Ti (3.10 Å) bonds per nm², for the two new faces together.", "The slab is bare and stoichiometric. A learned potential (PET-OMat) chose its cut and starting positions, from which r²SCAN relaxed it. A reconstruction may have been missed, and no other thickness was tried.", "The values leave out spin–orbit coupling.", "The remaining notes are on the crystal's structure and ground state.", "r²SCAN can give a metal moments that are too large, or that the real one lacks, and can choose the wrong order."], "values": {"surface_energy_J_per_m2": 0.87, "work_function_eV": 4.69, "tensile_surface_stress_averaged_over_directions_N_per_m": 1.1, "outer_atoms_move_out_from_slab_middle_A": {"Bi": 0.0}, "moment_within_spheres_of_topmost_atoms_μB": {"Ti": 0.64}, "their_moment_within_spheres_in_the_crystal_μB": {"Ti": 0.73}}, "structure": {"cell": {"a": 10.641, "c": 5.044}, "sites": [["Ti", "16k", 0.0867, 0.2072, 0], ["Al", "4a", 0, 0, 0.25], ["Bi", "8h", 0.141, 0.641, 0]], "relaxed_in": "r²SCAN", "starting_structure": "a calculated one, made by putting other elements into a structure from the Materials Project or the Crystallography Open Database and relaxing it with the learned potential PET-OMat", "slab": {"atoms": 56, "thickness_A": 15.0, "surface_cell": {"a": 5.04, "b": 15.05, "gamma": 90.0}}}, "ground_state": {"method": "r²SCAN", "program": "dft", "energy_above_hull_meV_per_atom": 0, "magnetic_order": "ferromagnetic"}, "run_times": {"this_property": ["The learned potential PET-OMat, first guess at the structure, which DFT may not use (14 atoms): 9 s on 4 vCPUs (AMD EPYC).", "The learned potential PET-OMat, screening and relaxations of candidate slabs, 3 runs (at most 96 atoms): from 56 s (1 face) to 3.6 min (12 faces) on 16 vCPUs, summing to 5.8 min.", "r²SCAN relaxation in a fixed cell, 4 runs (spin-polarised, cell with vacuum): from 2.0 min (28 atoms, 32 k-points, 7 steps) to 3.2 min (28 atoms, 32 k-points, 6 steps) on 16 vCPUs, summing to 10 min.", "r²SCAN single point, 7 runs (spin-polarised): from 96 s (28 atoms, 66 k-points, cell with vacuum) to 2.4 min (56 atoms, 44 k-points, cell with vacuum) on 16 vCPUs, summing to 14 min.", "Together these used 8.1 vCPU-hours.", "These runs were for 4 cuts of its faces together."]}}